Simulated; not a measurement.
{"formula": "NaYB12", "space_group": "Fm-3m", "property": "optical response and colour of a metal", "method": {"name": "r²SCAN", "program": "dft", "known_error": "In our tests on 21 metals, its reflectance near 633 nm missed the measured one by 4 percentage points in the median, but by 19 to 28 in copper, TiN and AuAl₂, and in an earlier test by 38 in VN."}, "notes": ["The spectrum is that of independent particles, without local fields or spin–orbit coupling. The free electrons' damping isn't calculated, but taken as 0.1 eV. The transitions between bands are smeared by 0.1 eV, and their lifetimes, which would smooth peaks and dips, are left out.", "A reflectance is a flat surface's at normal incidence, and the colour is that of its mirror reflection in daylight. They and ε are means over polarisations. The film is free-standing and has that mean ε, and the sunlight is AM1.5G. The sphere is far smaller than the wavelength, and a value for a range is a mean over photon energy.", "The lowest plasmon is taken as the first energy at which ε₁ rises through zero with an ε₂ under 2, or under 5 if that zero is sharp. The strongest peak of energy loss can lie far higher."], "caution": "The crystal's structure or ground state is in some doubt; see the notes after the results.", "structure": {"cell": {"a": 8.238}, "sites": [["Na", "4a", 0, 0, 0], ["Y", "4b", 0.5, 0.5, 0.5], ["B", "48g", 0.1007, 0.25, 0.25]], "relaxed_in": "r²SCAN", "starting_structure": "a guess, made by putting other elements into another crystal's structure, and relaxing or resizing it with learned potentials"}, "values": {"unscreened_plasma_energy_of_free_electrons_eV": 1.58, "lowest_plasmon_eV": 0.51, "interband_onset_eV": 2.19, "width_of_clear_window_above_plasmon_eV": 1.68, "reflectance_percent": {"450 nm": 35, "550 nm": 35, "633 nm": 30, "650 nm": 29}, "permittivity_at_633_nm": {"ε1": 12, "ε2": 0.4}, "interband_ε2": {"0.5 eV": 0.0, "0.75 eV": 0.01, "1 eV": 0.02, "1.25 eV": 0.03, "1.5 eV": 0.06, "2 eV": 0.42, "3 eV": 9.4, "5 eV": 8.1}, "colour_CIELAB": {"L*": 65, "a*": -4, "b*": -3, "C*": 5}, "sunlight_absorbed_by_an_opaque_piece_percent": 72, "daylight_through_a_10_nm_film_percent": 58, "absorption_of_a_small_sphere_in_water_um2_per_um3": {"400 to 700 nm": 4.2, "700 to 1350 nm": 0.17}, "mean_interband_ε2_from_800_to_2500_nm": 0.02}, "ground_state": {"method": "r²SCAN", "program": "dft", "energy_above_hull_meV_per_atom": 0, "magnetic_order": "none"}, "notes_on_the_results": {"notes": ["With the transitions between bands, the lowest plasmon lies at 0.51 eV, where the mean ε₁ rises through zero and ε₂, with the free electrons' part, is 1.8.", "Up to 8 eV, the mean ε₂ of the transitions between bands has local peaks of 11 at 3.6 eV and 8.7 at 5.7 eV. It first reaches 1 at 2.19 eV. It stays under 1 from the plasmon up to 2.19 eV, which is a clear window of 1.68 eV.", "The absorption of a small sphere of it in water has no strong, clear peak between 0.5 and 5 eV, but rises to 36 μm² per μm³ by 5 eV. The sphere's plasmon needs ε₁ near −3.5 and a small ε₂.", "The remaining notes are on the crystal's structure and ground state.", "Learned potentials relaxed some other structures of this formula and put them higher, and DFT didn't calculate them, so one may still be lower.", "The ground state's bands, in r²SCAN, touch or overlap only slightly, and that functional can close a real gap."]}, "run_times": {"this_property": ["r²SCAN single point with independent-particle optics (14 atoms, 432 k-points, 81 bands, k·p interpolation between the k-points): 15 s on 4 vCPUs (AMD EPYC)."]}}